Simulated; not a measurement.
{"formula": "MnNp2Cl8", "space_group": "C2/m", "property": "orbital make-up of the electronic states", "method": {"name": "r²SCAN+U+rVV10 (U = 1.7 eV on Mn), with Löwdin's projections of the states", "program": "our DFT code", "known_error": "In our tests on eleven compounds of Cr to Ni, VASP's U, which acts on other orbitals than our DFT code's, gave the d states 1 to 9 points more of the valence edge, in one made the lowest empty state another band's, and moved the d states' centre up by up to 0.4 eV and the anion's p down by up to 0.6 in the five where those were compared, while another choice of orbitals often changes a share by 10 to 60% of itself."}, "notes": ["Our DFT code projects the states on free atoms' orbitals, made orthogonal by Löwdin's method, and our own script averages over energy, so counts and shares are approximate.", "A shell's centre is the mean energy of the middle 80% of its filled states, over all its element's atoms, and its marks are the means around their 10% and 90% points. Its count includes its share of the bonds, so a formally empty shell has one too.", "Energies are from the valence-band top, and states are counted down to −12 eV, or −17 for Np 6d and Cl 3p. A shell may have gaps between its marks, so its centre is a mean and needn't be a level. Weight in a distant band can pull a mark far out, and the centre too.", "The U lowers the filled states of the shell that it acts on and raises the empty ones, so these figures depend on its size.", "In reality the 5f states of Np are much changed by spin–orbit coupling and by correlation, which are left out, so their figures are only a rough guide.", "The shares of the highest filled and the lowest empty state are means over any states that are degenerate with them. Those within 0.3 eV can differ, since a flatter band nearby can outweigh that state.", "The rest of the states lies in shells that aren't named, such as most elements' outer s, or in no orbital, as between the atoms. Most metals' empty p shells aren't projected on, so their neighbours' counts and shares take in part of that weight.", "The d shell of Np is wide enough to take in part of the neighbours' states, so its weight in the filled states can be too high.", "The remaining notes are on the crystal's structure and ground state.", "A partly filled 5f shell has several states in r²SCAN, and a calculation can end in one that is up to 0.1 eV per atom above the lowest, with another gap and another ranking of the magnetic orders.", "The ground state's moments on neptunium are the spins alone, without the orbital moments that spin–orbit coupling brings. The real moments on neptunium, and their order, may be quite different, or they may vanish.", "r²SCAN puts the filled 5f levels of neptunium too high and the empty ones too low, so the real gap may be much wider than r²SCAN's, as it was by 1.5 to 2 eV in our tests of three dioxides.", "With spin–orbit coupling a gap in r²SCAN+U+rVV10 is usually too narrow, so it needn't be nearer the real one than the gap without.", "r²SCAN+U+rVV10 can choose the wrong magnetic order, or give one to a crystal that really has none."], "values": {"filled_shells": {"Mn 3d": {"electrons_per_atom": 5.2, "centre_eV": -4.18, "lower_mark_eV": -5.5, "upper_mark_eV": -2.1}, "Np 6d": {"electrons_per_atom": 1.7, "centre_eV": null, "lower_mark_eV": null, "upper_mark_eV": -3.2}, "Np 5f": {"electrons_per_atom": 4.2, "centre_eV": -0.32, "lower_mark_eV": -1.9, "upper_mark_eV": -0.1}, "Cl 3p": {"electrons_per_atom": 5.4, "centre_eV": -3.85, "lower_mark_eV": -5.3, "upper_mark_eV": -2.6}}, "shares_within_0.3_eV_of_the_valence_band_top_percent": {"Np 5f": 92, "Cl 3p": 6, "Np 6d": 1, "the rest": 1}, "shares_within_0.3_eV_of_the_conduction_band_bottom_percent": {"Np 5f": 93, "Np 6d": 3, "Cl 3p": 3, "the rest": 1}, "shares_of_the_highest_filled_state_percent": {"Np 5f": 89, "Cl 3p": 10, "Np 6d": 1}, "shares_of_the_lowest_empty_state_percent": {"Np 5f": 88, "Np 6d": 8, "Cl 3p": 2, "the rest": 2}}, "structure": {"cell": {"a": 19.769, "b": 3.931, "c": 7.253, "beta": 94.21}, "sites": [["Mn", "2a", 0, 0, 0], ["Np", "4i", 0.3442, 0, 0.6761], ["Cl", "4i", 0.104, 0, 0.5313], ["Cl", "4i", 0.1285, 0, 0.0301], ["Cl", "4i", 0.2611, 0, 0.312], ["Cl", "4i", 0.4899, 0, 0.7716]], "relaxed_in": "r²SCAN+U+rVV10 (U = 1.7 eV on Mn)", "starting_structure": "a calculated one from the Alexandria database"}, "ground_state": {"method": "r²SCAN+U+rVV10", "program": "our DFT code", "energy_above_hull_meV_per_atom": 48, "magnetic_order": "antiferromagnetic", "kind_of_order_is_decided_in_this_method": false}, "notes_on_the_results": {"notes": ["Part of Np 6d lies far down, among the s bands, which pull its lower mark down to −16.0 eV, and can pull its centre too, which comes out at −6.31 eV, so neither is given as a value."]}, "run_times": {"this_property": ["Our DFT code, r²SCAN+U+rVV10 single point with density of states (22 atoms, 7×7×7 k-mesh, 15×15×15 k-mesh for the density of states, spin-polarised): 15 min on 16 vCPUs (Intel Xeon)."]}}